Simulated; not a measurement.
{"formula": "CrMnRu4Ga2", "space_group": "P4/mmm", "property": "electric field gradients and quadrupole couplings", "method": {"name": "r²SCAN", "program": "dft", "known_error": "In our tests on 74 crystals, none a known magnet or with a U, 83 quadrupole couplings lay typically 10% from the measured ones, but small ones can be far off, and in four salts with nearly degenerate d orbitals Fe's Mössbauer splittings were mostly 1.6 to 3 times too large."}, "notes": ["The gradients are for atoms at rest. Vzz is the tensor's principal value of largest size. A coupling is the size of eQVzz/h, for the isotope's tabulated quadrupole moment Q (Stone, IAEA, INDC(NDS)-0833, 2021). A site's number counts its element's sites in the structure's order.", "The remaining notes are on the crystal's structure and ground state.", "r²SCAN can give a metal moments that are too large, or that the real one lacks, and can choose the wrong order."], "caution": "Some of these results are doubtful; see the notes after them.", "values": {"sites": {"Cr": {"Vzz_1e21_V_per_m2": 1.31, "asymmetry": 0.35, "isotope": "53Cr", "quadrupole_coupling_size_MHz": 4.77, "highest_NQR_line_MHz": 2.43}, "Mn": {"Vzz_1e21_V_per_m2": -0.26, "asymmetry": 0.53, "isotope": "55Mn", "quadrupole_coupling_size_MHz": 2.1, "highest_NQR_line_MHz": 0.599}, "Ru": {"Vzz_1e21_V_per_m2": 1.16, "asymmetry": 0.67, "isotope": "101Ru", "quadrupole_coupling_size_MHz": 12.9, "highest_NQR_line_MHz": 3.61}, "Ga1": {"Vzz_1e21_V_per_m2": 0.35, "asymmetry": 0.0, "Vzz_axis": "along c", "isotope": "69Ga", "quadrupole_coupling_size_MHz": 1.46, "highest_NQR_line_MHz": 0.728}, "Ga2": {"Vzz_1e21_V_per_m2": 0.16, "asymmetry": 0.47, "Vzz_axis": "along c", "isotope": "69Ga", "quadrupole_coupling_size_MHz": 0.668, "highest_NQR_line_MHz": 0.346}}}, "structure": {"cell": {"a": 4.224, "c": 5.948}, "sites": [["Cr", "1a", 0, 0, 0], ["Mn", "1d", 0.5, 0.5, 0.5], ["Ru", "4i", 0, 0.5, 0.2522], ["Ga", "1b", 0, 0, 0.5], ["Ga", "1c", 0.5, 0.5, 0]], "relaxed_in": "r²SCAN", "starting_structure": "a calculated one from the Open Quantum Materials Database"}, "ground_state": {"method": "r²SCAN", "program": "dft", "energy_above_hull_meV_per_atom": 0, "magnetic_order": "antiferromagnetic"}, "notes_on_the_results": {"notes": ["At Ga2, a coarser mesh of k-points changes the gradient by 5%.", "By Löwdin's projections, Ga1's p orbital along the axis of Vzz holds 0.82 electrons, and the two across it 0.84 each on average; Ga2's p orbital along the axis of Vzz holds 0.84 electrons, and the two across it 0.83 each on average. These counts move charge from anions to cations, so they compare only between sites with like neighbours, and to about 0.03 electron. In our tests an imbalance of under 0.2 electron followed the gradient poorly.", "At Cr, Mn and Ru, a coarser mesh of k-points may change the gradient by up to a quarter, or by 0.04 × 10²¹ V/m² where it is small.", "The gradients are those of the magnetic state, whose order, uneven filling of the orbitals or slight distortion can give a site a gradient or an asymmetry that the structure's symmetry forbids. Where it makes a site's atoms differ, the largest is given. Vzz runs from +0.43 to +1.16 at Ru. An NQR line leaves out the hyperfine field of that order, which would split it.", "The remaining notes are on the crystal's structure and ground state.", "In its magnetic order, a distortion shifts atoms by up to 0.01 Å, which is averaged out in the structure that is given."]}, "run_times": {"this_property": ["r²SCAN single point with electric field gradients, 2 runs (16 atoms, spin-polarised): 59 s (420 k-points) and 1.8 min (880 k-points) on 16 vCPUs (AMD EPYC).", "r²SCAN single point (16 atoms, 432 k-points, spin-polarised): 85 s on 16 vCPUs (AMD EPYC).", "Together these used 67 vCPU-minutes."]}}